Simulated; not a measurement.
{"material": "amorphous Ge₂₆Sb₁₀As₆Se₃₃.₆Te₂₄.₄", "family": "chalcogenide glasses", "design": {"Ge": 26, "As": 6, "Sb": 10, "Si": 0, "Ga": 0, "chalcogens": {"Se": 58, "Te": 42}}, "nominal_atomic_percent": {"Ge": 26, "Sb": 10, "As": 6, "Se": 33.64, "Te": 24.36}, "method": "A learned potential (a NEP fitted to r²SCAN-D3) cooled 16 melts of about 400 atoms from 1400 K at 0.5 K/ps in LAMMPS. The melts were cooled under 0.1 GPa, which was then released. The densities and neighbours are the potential's, at 300 K, over the 16 that stayed amorphous. The mean coordination counts an atom's neighbours, which lie within 1.18 times the sum of the covalent radii. The neighbours are counted in the same way. The rest are means over small cells, which the potential quenched faster. r²SCAN-D3 in the DFT code relaxed the atoms without spin, in a cell whose volume the potential had set, and HSE06 was run on the result. A gap lies between a cell's highest filled and lowest empty levels at Γ. The gap without tail states leaves about four orbitals per hundred atoms out of each band. The formation energy is from the elements' crystals, with no correction. The quench is many orders of magnitude faster than any real melt's, and the glass has no hydrogen or pores, so a deposited film may be denser or lighter. This composition may crystallise or unmix when it is really melted. In tests r²SCAN-D3 lowered the potential's resting cells by 20 to 75 meV/atom, so the potential's structures are approximate.", "check_against_measurements": {"summary": "This method's density was compared with 44 bulk chalcogenide glasses. It was 5% low on average and 12% low at worst, and a change between any two was off by 4.4% (root mean square). Between like glasses of one series it did no better than keeping the volume of an atom constant. The error follows the composition, for a reason that is unchecked. Ge–As–Se glasses with at most 25% Ge and at least 60% Se were 6 to 10% too light and GeS₂ 12%, while selenides with 33 to 40% Ge were within 2%, glasses with Ga within about 3%, and tellurides 0 to 5% too light. The number density is the same quantity over the known mean mass, so it has the same errors. No deposited film was compared, and nor was any gap, formation energy or coordination number.", "properties": {"density": {"bar": "met", "least_change_taken_as_resolved": "13%"}, "number density": {"bar": "met", "least_change_taken_as_resolved": "13%"}}}, "density_g_per_cm3": {"mean": 4.894, "standard_error": 0.01}, "atoms_per_nm3": {"mean": 31.619, "standard_error": 0.067}, "mean_coordination": {"mean": 2.77, "standard_error": 0.005}, "formation_energy_ev_per_atom": {"mean": -0.067, "standard_error": 0.004}, "r2scan_gap_ev": {"mean": 0.689, "standard_error": 0.072}, "r2scan_gap_without_tail_states_ev": {"mean": 1.216, "standard_error": 0.044}, "hse06_gap_ev": {"mean": 0.991, "standard_error": 0.092}, "hse06_gap_without_tail_states_ev": {"mean": 1.591, "standard_error": 0.051}, "each_glass_density_g_per_cm3": [4.843, 4.914, 4.89, 4.819, 4.88, 4.907, 4.863, 4.954, 4.924, 4.928, 4.89, 4.917, 4.897, 4.965, 4.877, 4.834], "neighbours": {"As": {"As": {"number": 0.396, "distance_angstrom": 2.521}, "Ge": {"number": 0.924, "distance_angstrom": 2.502}, "Sb": {"number": 0.234, "distance_angstrom": 2.745}, "Se": {"number": 0.646, "distance_angstrom": 2.431}, "Te": {"number": 0.872, "distance_angstrom": 2.665}}, "Ge": {"As": {"number": 0.213, "distance_angstrom": 2.502}, "Ge": {"number": 0.254, "distance_angstrom": 2.546}, "Sb": {"number": 0.047, "distance_angstrom": 2.776}, "Se": {"number": 2.032, "distance_angstrom": 2.431}, "Te": {"number": 1.267, "distance_angstrom": 2.685}}, "Sb": {"As": {"number": 0.141, "distance_angstrom": 2.745}, "Ge": {"number": 0.123, "distance_angstrom": 2.776}, "Sb": {"number": 0.053, "distance_angstrom": 2.973}, "Se": {"number": 1.438, "distance_angstrom": 2.672}, "Te": {"number": 1.464, "distance_angstrom": 2.923}}, "Se": {"As": {"number": 0.115, "distance_angstrom": 2.431}, "Ge": {"number": 1.571, "distance_angstrom": 2.431}, "Sb": {"number": 0.427, "distance_angstrom": 2.672}, "Te": {"number": 0.007, "distance_angstrom": 2.572}}, "Te": {"As": {"number": 0.215, "distance_angstrom": 2.665}, "Ge": {"number": 1.353, "distance_angstrom": 2.685}, "Sb": {"number": 0.601, "distance_angstrom": 2.923}, "Se": {"number": 0.009, "distance_angstrom": 2.572}, "Te": {"number": 0.115, "distance_angstrom": 2.841}}}, "small_cells": {"asked": 6, "relaxed": 6, "with_hse06": 6, "whose_relaxation_ended_early": 0, "with_crystalline_order": 0}, "run_times": ["a learned potential's quench at 0.5 K/ps in LAMMPS, 4 melts to a run, 4 runs (399 to 401 atoms): 7,086 to 7,367 s each on 4 vCPUs (AMD EPYC).", "a learned potential's quench of 6 small cells in LAMMPS (80 atoms): 300 s on 4 vCPUs (AMD EPYC).", "r²SCAN-D3 relaxation, 6 runs (77 to 83 atoms): 137 to 340 s each on 16 vCPUs (AMD EPYC, Intel Xeon).", "r²SCAN-D3 single point, 6 runs (77 to 83 atoms): 11 to 29 s each on 16 vCPUs (AMD EPYC, Intel Xeon).", "HSE06 single point, 6 runs (77 to 83 atoms): 40 to 95 s each on 16 vCPUs (AMD EPYC, Intel Xeon)."]}